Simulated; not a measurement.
{"formula": "NbRuAs", "space_group": "P-62m", "property": "band gap", "method": {"name": "HSE06, without phonons or spin–orbit coupling", "program": "dft", "known_error": "In our tests HSE06 closed several narrow gaps, of up to 0.3 eV, and an optical one of 0.75 eV. A zero can also be false where the real crystal has a lower symmetry."}, "notes": ["An atomic sphere holds only a third to three quarters of a 4d or 5d ion's spin."], "caution": "The crystal's structure or ground state is in some doubt; see the notes after the results.", "values": {"band_gap_eV": 0.0, "sizes_of_the_largest_moments_within_atomic_spheres_μB": {"Nb": 0.22, "Ru": 0.17}}, "structure": {"cell": {"a": 6.415, "c": 3.882}, "sites": [["Nb", "3f", 0.4132, 0, 0], ["Ru", "3g", 0.7472, 0, 0.5], ["As", "1a", 0, 0, 0], ["As", "2d", "1/3", "2/3", 0.5]], "relaxed_in": "r²SCAN", "starting_structure": "a calculated one from the Open Quantum Materials Database"}, "ground_state": {"method": "r²SCAN", "program": "dft", "energy_above_hull_meV_per_atom": 115, "band_gap_eV": 0.0, "magnetic_order": "ferromagnetic"}, "notes_on_the_results": {"notes": ["Neither spin has a gap at the Fermi level in HSE06.", "The remaining notes are on the crystal's structure and ground state.", "The crystal lies 115 meV per atom above another structure of this formula, one built by analogy with a form of NbRuSb, in space group F-43m.", "DFT often gives a metal weak moments that the real one lacks, so this one's may not be real."]}, "run_times": {"this_property": ["HSE06 single point with band energies (9 atoms, 175 k-points, bands at 13 k-points, spin-polarised): 4.0 min on 16 vCPUs (Intel Xeon)."]}}